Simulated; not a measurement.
{"formula": "Ba2In2O5", "space_group": "Ima2", "property": "piezoelectric response", "method": {"name": "r²SCAN, from the Berry phases and stresses of strained cells, the Born charges and the vibrations at Γ, at 0 K", "program": "dft", "known_error": "In our tests of r²SCAN on three crystals like wurtzite, d₃₃ was 2 to 20% from the measured one, and a soft crystal's coefficients, or those whose electrons' and atoms' parts largely cancel, can be much further off."}, "notes": ["The coefficients are the independent ones of one domain, in Voigt's notation, with x along a and y in the plane of a and b. e is for a held strain, and d for a free crystal.", "The remaining notes are on the crystal's structure and ground state.", "The gap of an oxide of Zn, Cd, In or tetravalent Sn in r²SCAN is often half the real one."], "caution": "The crystal's structure or ground state is in some doubt; see the notes after the results.", "structure": {"cell": {"a": 16.709, "b": 6.135, "c": 5.983}, "sites": [["Ba", "8c", 0.1089, 0.0152, 0], ["In", "4a", 0, 0, 0.4952], ["In", "4b", 0.25, 0.5632, 0.0263], ["O", "4b", 0.25, 0.6332, 0.3686], ["O", "8c", 0.008, 0.7459, 0.2488], ["O", "8c", 0.1371, 0.0537, 0.4741]], "relaxed_in": "r²SCAN", "starting_structure": "a calculated one from the Materials Project"}, "values": {"largest_longitudinal_e_C_per_m2": 0.41, "largest_longitudinal_d_pC_per_N": 5.1, "largest_shear_d_pC_per_N": 10.8, "size_of_hydrostatic_d_pC_per_N": 0.5, "largest_longitudinal_g_mV_m_per_N": 37.6, "largest_thickness_coupling_k2_percent": 0.8, "largest_shear_thickness_coupling_k2_percent": 3.2, "largest_clamped_film_e31f_C_per_m2": 0.73, "largest_harvesting_figure_GPa": 3.6, "e_C_per_m2": {"e15": -0.34, "e24": -0.08, "e31": -0.55, "e32": -0.16, "e33": 0.39}, "d_pC_per_N": {"d15": -7.9, "d24": -2.0, "d31": -6.6, "d32": 0.9, "d33": 5.1}, "elastic_constants_GPa": {"C11": 156, "C12": 91.4, "C13": 77.7, "C22": 154, "C23": 59.7, "C33": 164, "C44": 41.1, "C55": 43.4, "C66": 47.2}}, "ground_state": {"method": "r²SCAN", "program": "dft", "energy_above_hull_meV_per_atom": 1, "magnetic_order": "none"}, "notes_on_the_results": {"notes": ["The longitudinal e is largest in size along (x, y, z) = (0.86, 0.00, 0.50), at −0.41 C/m². Of that, +0.14 comes from the electrons with the atoms held, and −0.55 from the atoms' shifts.", "A plate's most nearly longitudinal thickness vibration has a coupling k² of up to 0.8%, with the plate's normal along (x, y, z) = (0.87, 0.00, 0.48). Along it, the static permittivity with the cell held is 14.0, and the stiffness against stretching is 159 GPa. A shear thickness vibration's k² is up to 3.2%, with the normal along (x, y, z) = (0.53, 0.00, 0.85).", "In a film that its substrate holds in the plane, the transverse coefficient e₃₁,f, which is the charge on its faces for a stretch in the plane, is up to 0.73 C/m² in size, with the film's normal along c. The harvesting figure e₃₁,f²/ε is up to 3.6 GPa, with the normal along c, where the film's relative permittivity is 16.8.", "In size, the largest longitudinal d is 5.1 pC/N, along c. The largest voltage coefficient g of a plate with electrodes on its faces, which is d over the free crystal's permittivity, both along its normal, is 37.6 mV m/N, along (x, y, z) = (0.88, 0.00, 0.47). The largest shear coefficient of any cut is 10.8 pC/N in size, with the field along (x, y, z) = (0.52, 0.00, 0.86), and the shear in a plane that contains the field. The hydrostatic coefficient, which is the polarisation that an equal pressure on all sides gives, is 0.5 pC/N in size. For a field along the polar axis, in whichever sense gives the larger result, the least of the three principal strain coefficients is −5.1 pC/N.", "The remaining notes are on the crystal's structure and ground state.", "Learned potentials relaxed some other structures of this formula and put them higher, and DFT didn't calculate them, so one may still be lower."]}, "run_times": {"this_property": ["r²SCAN DFPT Γ-point phonons, permittivity and Born charges with their ground state (18 atoms, 72 k-points, 256-point k-mesh for the field's response in a reduced basis): 26 min on 16 vCPUs (AMD EPYC).", "r²SCAN single point with Berry-phase polarisation, 7 runs (18 atoms, 6×6×6 k-mesh): 31 s to 1.9 min each on 16 vCPUs, summing to 8.0 min.", "Together these used 9.0 vCPU-hours."]}}